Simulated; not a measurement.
{"formula": "LaNi2Cu", "space_group": "R-3m", "property": "relaxed structure and formation energy", "method": {"name": "r²SCAN", "program": "dft", "known_error": "On alloys and other crystals with few anions or none in our tests, it missed measured formation enthalpies by 0.05 eV per atom and volumes by 1.5% on average. Its competing phases and elements may have used any of our builds. Put on one zero, their energies agreed within 0.13 meV per atom in nine of ten, but about one magnetic run in fifty ended in another state."}, "notes": ["A learned potential took the relaxation's first steps, and DFT finished it. No distortion of lower symmetry was looked for, except any that an order of spins or orbitals brings, so the crystal may be unstable against one.", "The hull is built from a list of measured and predicted phases of these elements, in the same method. Most of those were relaxed by a learned potential and then loosely by DFT, which in a few left the potential's cell as it was.", "In our tests the cohesive energies of 22 transition metals missed by 0.4 eV per atom on average, and a compound carries its elements' errors in proportion.", "The states at the Fermi level are averaged over about 0.1 eV.", "The formation energy is relative to double hcp La, ferromagnetic fcc Ni and fcc Cu."], "structure": {"cell": {"a": 4.151, "c": 14.054}, "sites": [["La", "3a", 0, 0, 0], ["Ni", "6c", 0, 0, 0.1895], ["Cu", "3b", 0, 0, 0.5]], "relaxed_in": "r²SCAN", "before_relaxation": {"source": "a calculated one from the Alexandria database", "space_group": "R-3m", "cell": {"a": 4.179, "c": 14.121}, "sites": [["La", "3a", 0, 0, 0], ["Ni", "6c", 0, 0, 0.1926], ["Cu", "3b", 0, 0, 0.5]]}}, "values": {"formation_energy_eV_per_atom": -0.229, "energy_above_hull_meV_per_atom": 14, "cohesive_energy_eV_per_atom": 4.51, "band_gap_eV": 0.0, "states_at_fermi_level_per_eV_per_atom": 0.63, "unenhanced_sommerfeld_coefficient_mJ_per_K2_per_mol_of_atoms": 1.48, "density_g_per_cm3": 7.6, "volume_Å3_per_atom": 17.48, "magnetic_order": "none", "dimensions_of_bonding": 3, "is_polar": false, "nearest_neighbours_Å": {"Ni–Cu": 2.42, "La–Ni": 2.66}, "neighbours": {"La": "8 Ni (2 at 2.66 and 6 at 3.14 Å, the nearest two 180° apart) and 6 Cu at 3.35 Å", "Ni": "3 Cu at 2.42 Å, 3 Ni at 2.48 Å and 4 La (1 at 2.66 and 3 at 3.14 Å)", "Cu": "6 Ni at 2.42 Å and 6 La at 3.35 Å [distorted icosahedron]"}, "lowest_mixture_of_other_formulas": [{"formula": "La7Ni16", "space_group": "I-42m", "share_of_atoms": 0.523, "formation_energy_eV_per_atom": -0.278, "structure_is_from": "the Materials Project"}, {"formula": "LaNi2Cu3", "space_group": "P6/mmm", "share_of_atoms": 0.409, "formation_energy_eV_per_atom": -0.204, "structure_is_from": "the Materials Project"}, {"formula": "LaCu2", "space_group": "P6/mmm", "share_of_atoms": 0.068, "formation_energy_eV_per_atom": -0.195, "structure_is_from": "the Materials Project"}], "energy_above_that_mixture_meV_per_atom": 14}, "notes_on_the_results": {"notes": ["Another structure of this formula, one from Alexandria in space group R-3m too, is level with the crystal, and its volume is about 11% smaller.", "No lower state came from starting with parallel or opposed spins."]}, "run_times": {"relaxation_and_ground_state": ["The learned potential PET-OMat, first guess at the structure, which DFT may not use (4 atoms): 9 s on 4 vCPUs (AMD EPYC).", "r²SCAN single point, 9 runs: from 6 s (4 atoms, 196 k-points, spin-polarised) to 25 s (8 atoms, 392 k-points, spin-polarised, light settings) on 4 vCPUs, summing to 99 s.", "r²SCAN single point, 2 runs (8 atoms, 392 k-points, spin-polarised, light settings): 10 to 13 s each on 16 vCPUs (AMD EPYC).", "r²SCAN relaxation (4 atoms, 675 k-points, 6 steps): 12 s on 4 vCPUs (AMD EPYC).", "r²SCAN relaxation (4 atoms, 3,584 k-points, 5 steps): 14 s on 16 vCPUs (AMD EPYC).", "r²SCAN single point with band energies (4 atoms, 675 k-points, bands at 317 k-points): 14 s on 4 vCPUs (Intel Xeon).", "Together these used 19 vCPU-minutes."]}}